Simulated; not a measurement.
{"formula": "LiCu3MnSe4", "space_group": "P-43m", "property": "electric field gradients and quadrupole couplings", "method": {"name": "r²SCAN", "program": "dft", "known_error": "In our tests on 74 crystals, none a known magnet or with a U, 83 quadrupole couplings lay typically 10% from the measured ones, but small ones can be far off, and in four salts with nearly degenerate d orbitals Fe's Mössbauer splittings were mostly 1.6 to 3 times too large."}, "notes": ["The gradients are for atoms at rest. Vzz is the tensor's principal value of largest size. A coupling is the size of eQVzz/h, for the isotope's tabulated quadrupole moment Q (Stone, IAEA, INDC(NDS)-0833, 2021).", "The gradients are those of the magnetic state, whose order, uneven filling of the orbitals or slight distortion can give a site a gradient or an asymmetry that the structure's symmetry forbids. Where it makes a site's atoms differ, the largest is given. An NQR line leaves out the hyperfine field of that order, which would split it.", "The remaining notes are on the crystal's structure and ground state.", "r²SCAN can give a metal moments that are too large, or that the real one lacks, and can choose the wrong order."], "caution": "Some of these results are doubtful; see the notes after them.", "structure": {"cell": {"a": 5.675}, "sites": [["Li", "1a", 0, 0, 0], ["Cu", "3c", 0, 0.5, 0.5], ["Mn", "1b", 0.5, 0.5, 0.5], ["Se", "4e", 0.2547, 0.2547, 0.2547]], "relaxed_in": "r²SCAN", "starting_structure": "a calculated one from the Open Quantum Materials Database"}, "values": {"sites": {"Li": {"Vzz_1e21_V_per_m2": 0.0}, "Cu": {"Vzz_1e21_V_per_m2": -2.12, "asymmetry": 0.0, "Vzz_axis": "along ⟨100⟩", "isotope": "63Cu", "quadrupole_coupling_size_MHz": 11.3, "highest_NQR_line_MHz": 5.63}, "Mn": {"Vzz_1e21_V_per_m2": 0.0}, "Se": {"Vzz_1e21_V_per_m2": -3.9, "asymmetry": 0.0}}}, "ground_state": {"method": "r²SCAN", "program": "dft", "energy_above_hull_meV_per_atom": 35, "magnetic_order": "ferromagnetic"}, "notes_on_the_results": {"notes": ["Among the atoms of Cu, Vzz lies along 3 different directions.", "By Löwdin's projections, Cu's d orbitals hold 9.72 electrons, and dxy + dx²−y² − (dxz + dyz)/2 − dz² is −0.02, with z along the axis of Vzz. These counts move charge from anions to cations, so they compare only between sites with like neighbours, and to about 0.03 electron. A positive imbalance makes Vzz more positive, but uneven p orbitals, which aren't counted, often outweigh it.", "At Se, a coarser mesh of k-points may change the gradient by up to a quarter, or by 0.04 × 10²¹ V/m² where it is small.", "The remaining notes are on the crystal's structure and ground state.", "The Mn ions lie on a symmetry axis and, by a rough count from the net moment, may have their d level partly filled. Uniform strains that split it led to no clearly lower state, but no run started from a Jahn–Teller distortion that alternates from ion to ion. So r²SCAN could have missed a gap that needs such a distortion, or an order of the orbitals or charges."]}, "run_times": {"this_property": ["r²SCAN single point with electric field gradients, 2 runs (9 atoms, spin-polarised): 84 s (11×11×11 k-mesh) and 1.7 min (2,000 k-points) on 16 vCPUs (Intel Xeon).", "r²SCAN single point (9 atoms, 500 k-points, spin-polarised): 3.0 min on 4 vCPUs (Intel Xeon).", "Together these used 62 vCPU-minutes."]}}